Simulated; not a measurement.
{"formula": "LaRh2Ge2", "space_group": "I4/mmm", "property": "optical response and colour of a metal", "method": {"name": "r²SCAN", "program": "dft", "known_error": "In our tests on 21 metals, its reflectance near 633 nm missed the measured one by 4 percentage points in the median, but by 19 to 28 in copper, TiN and AuAl₂, and in an earlier test by 38 in VN."}, "notes": ["The spectrum is that of independent particles, without local fields or spin–orbit coupling. The free electrons' damping isn't calculated, but taken as 0.1 eV. The transitions between bands are smeared by 0.1 eV, and their lifetimes, which would smooth peaks and dips, are left out.", "A reflectance is a flat surface's at normal incidence, and the colour is that of its mirror reflection in daylight. They and ε are means over polarisations. The film is free-standing and has that mean ε, and the sunlight is AM1.5G. The sphere is far smaller than the wavelength, and a value for a range is a mean over photon energy. The dip is the lowest clear local minimum from 390 to 750 nm, and its place is only rough.", "r²SCAN misplaces the f levels of La, so the transitions from or to them are unreliable.", "The lowest plasmon is taken as the first energy at which ε₁ rises through zero with an ε₂ under 2, or under 5 if that zero is sharp. The strongest peak of energy loss can lie far higher. Over 8 eV ε₁ often grazes zero, so the plasmon can be many eV wide, and another zero could have counted. Its energy hasn't been tested against measurement."], "caution": "The crystal's structure or ground state is in some doubt; see the notes after the results.", "structure": {"cell": {"a": 4.187, "c": 10.662}, "sites": [["La", "2a", 0, 0, 0], ["Rh", "4d", 0, 0.5, 0.25], ["Ge", "4e", 0, 0, 0.3715]], "relaxed_in": "r²SCAN", "starting_structure": "a calculated one from the Materials Project"}, "values": {"unscreened_plasma_energy_of_free_electrons_eV": 4.02, "least_unscreened_plasma_energy_over_polarisations_eV": 3.21, "polarisation_of_plasmon_and_onset": "along c", "lowest_plasmon_eV": 14.01, "interband_onset_eV": null, "reflectance_percent": {"450 nm": 48, "550 nm": 41, "633 nm": 49, "650 nm": 49}, "permittivity_at_633_nm": {"ε1": 1.8, "ε2": 16}, "dip_in_reflectance": {"wavelength_nm": 550, "reflectance_percent": 41}, "interband_ε2": {"0.5 eV": 39, "0.75 eV": 27, "1 eV": 26, "1.25 eV": 22, "1.5 eV": 16, "2 eV": 15, "3 eV": 10, "5 eV": 9.1}, "colour_CIELAB": {"L*": 72, "a*": 5, "b*": -4, "C*": 6}, "sunlight_absorbed_by_an_opaque_piece_percent": 47, "daylight_through_a_10_nm_film_percent": 31, "width_of_hyperbolic_range_eV": 0.0, "absorption_of_a_small_sphere_in_water_um2_per_um3": {"400 to 700 nm": 17, "700 to 1350 nm": 6.9}, "mean_interband_ε2_from_800_to_2500_nm": 25}, "ground_state": {"method": "r²SCAN", "program": "dft", "energy_above_hull_meV_per_atom": 0, "magnetic_order": "none"}, "notes_on_the_results": {"notes": ["The free electrons' plasma energy is 4.02 eV (3.2 across c and 5.3 along c). The plasmon is given for light polarised along c, where the crystal conducts best. That polarisation's ε₁ first rises through zero at 2.17 eV, but with an ε₂ of 8.8 that is too damped to count as a plasmon. The lowest zero that is sharp, or has little loss, is the plasmon at 14.01 eV.", "Up to 8 eV, the mean ε₂ of the transitions between bands has local peaks of 39 at 0.5 eV, 16 at 2.6 eV and 12 at 4.0 eV. For light polarised along c, the ε₂ of the transitions between bands is already over 1 at 0.3 eV, the lowest energy that is looked at, so no onset is given. A clear window, in which it stays under 1 just above the plasmon, is looked for only where the plasmon lies under 5 eV.", "At 633 nm, by axis, ε is 3.2 + 19i across c and −1.0 + 11i along c. Depending on the polarisation, it reflects 50% across c and 46% along c, a contrast of 4 points.", "Between 0.5 and 5 eV, a small sphere of it in water absorbs with its most prominent peak at 3.16 eV, where its cross-section for each volume is 32 μm² per μm³ and ε is −1.4 + 8.9i for the polarisation that absorbs most. By 5 eV that cross-section has risen further, to 48. The sphere's plasmon needs ε₁ near −3.5 and a small ε₂.", "From 4.86 eV to 6.82 eV, ε₁ is negative for one polarisation and positive for another, and that is the widest of several such stretches. But to count as hyperbolic it has to be larger in size than ε₂ in both, and no such range is 0.05 eV wide. Within that stretch it comes nearest at 5.84 eV, where ε is 0.87 + 6.8i across c and −1.2 + 8.4i along c.", "The remaining notes are on the crystal's structure and ground state.", "Learned potentials relaxed some other structures of this formula and put them higher, and DFT didn't calculate them, so one may still be lower."]}, "run_times": {"this_property": ["r²SCAN single point with independent-particle optics (5 atoms, 800 k-points, 50 empty bands): 19 min on 4 vCPUs (AMD EPYC)."]}}